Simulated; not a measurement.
{"formula": "CuRu2(P2O7)2", "space_group": "P-1", "property": "relaxed structure and formation energy", "method": {"name": "r²SCAN", "program": "dft", "known_error": "On oxides and halides in our tests, it missed measured formation enthalpies by 0.07 eV per atom and volumes by 1% on average. Its competing phases and elements may have used any of our builds. Put on one zero, their energies agreed within 0.13 meV per atom in nine of ten, but about one magnetic run in fifty ended in another state."}, "notes": ["The hull is built from a list of measured and predicted phases of these elements, in the same method. Most of those were relaxed by a learned potential and then loosely by DFT, which in a few left the potential's cell as it was.", "In our tests the cohesive energies of 22 transition metals missed by 0.4 eV per atom on average, and a compound carries its elements' errors in proportion.", "The states at the Fermi level are averaged over about 0.1 eV.", "A label such as Ru1 counts that element's sites, in the structure's order.", "The formation energy is relative to fcc Cu, hcp Ru, black P (measured enthalpies usually start from red P or else from white P, which lies higher) and O₂ molecules.", "Our list of phases has no other structure of this formula, so none was compared.", "r²SCAN binds monovalent Cu in oxides too weakly against divalent Cu and the metal, by about 0.1 eV for each Cu atom in our test against measurement. So it makes Cu₂O unstable against CuO and Cu, though the real one is stable.", "Without a U, r²SCAN can turn an insulating oxide or halide with moments into a metal.", "The calculation leaves out spin–orbit coupling, which is strong on Ru, and can change or remove the moments, and with them the order and any gap.", "r²SCAN can give a metal moments that are too large, or that the real one lacks, and can choose the wrong order."], "values": {"formation_energy_eV_per_atom": -1.838, "energy_above_hull_meV_per_atom": 18, "cohesive_energy_eV_per_atom": 5.16, "band_gap_eV": 0.0, "states_at_fermi_level_per_eV_per_atom": 0.18, "unenhanced_sommerfeld_coefficient_mJ_per_K2_per_mol_of_atoms": 0.42, "density_g_per_cm3": 4.02, "volume_Å3_per_atom": 12.08, "magnetic_order": "ferromagnetic", "kind_of_order_is_decided_in_this_method": true, "net_moment_μB_per_formula_unit": 3.0, "dimensions_of_bonding": 3, "is_polar": false, "nearest_neighbours_Å": {"P–O": 1.5, "Cu–O": 1.92, "Ru–O": 1.98}, "neighbours": {"Cu": "2 O at 1.92 Å (180° apart) [2 more O at 2.85 Å]", "Ru1": "6 O (2 at 1.98, 2 at 1.99 and 2 at 2.01 Å) [RuO₆ octahedron, angles 83 to 97°]", "Ru2": "6 O (2 at 1.98, 2 at 2.02 and 2 at 2.10 Å) [RuO₆ octahedron, angles 82 to 98°]", "P1 and P2": "4 O at 1.50 to 1.61 Å", "O1, O3, O5, O6 and O7": "1 P at 1.50 to 1.53 Å and 1 Ru at 1.98 to 2.02 Å (P–O–Ru 125 to 146°)", "O2": "1 P at 1.56 Å, 1 Cu at 1.92 Å and 1 Ru at 2.10 Å", "O4": "2 P at 1.58 and 1.61 Å (132° apart)"}, "shortest_distances_of_other_pairs_Å": {"Cu–Ru": 3.51}, "lowest_mixture_of_other_formulas": [{"formula": "RuP2O7", "space_group": "P-1", "share_of_atoms": 0.714, "formation_energy_eV_per_atom": -1.935, "structure_is_from": "OQMD"}, {"formula": "Cu2P2O7", "space_group": "C2/c", "share_of_atoms": 0.262, "formation_energy_eV_per_atom": -1.811, "structure_is_from": "the Materials Project"}, {"formula": "Ru", "share_of_atoms": 0.024}], "energy_above_that_mixture_meV_per_atom": 18}, "structure": {"cell": {"a": 4.82, "b": 6.767, "c": 8.178, "alpha": 92.75, "beta": 92.12, "gamma": 107.6}, "sites": [["Cu", "1a", 0, 0, 0], ["Ru", "1b", 0, 0, 0.5], ["Ru", "1e", 0.5, 0.5, 0], ["P", "2i", 0.0363, 0.66, 0.7695], ["P", "2i", 0.3833, 0.7471, 0.3134], ["O", "2i", 0.1467, 0.8473, 0.6707], ["O", "2i", 0.1241, 0.2858, 0.0804], ["O", "2i", 0.1772, 0.8804, 0.3216], ["O", "2i", 0.1961, 0.5125, 0.343], ["O", "2i", 0.2802, 0.5753, 0.817], ["O", "2i", 0.3839, 0.2151, 0.5496], ["O", "2i", 0.4869, 0.751, 0.1389]], "relaxed_in": "r²SCAN", "before_relaxation": {"source": "a calculated one from the Materials Project", "space_group": "P-1", "cell": {"a": 4.884, "b": 6.815, "c": 8.326, "alpha": 92.74, "beta": 92.04, "gamma": 106.52}, "sites": [["Cu", "1a", 0, 0, 0], ["Ru", "1b", 0, 0, 0.5], ["Ru", "1e", 0.5, 0.5, 0], ["P", "2i", 0.0246, 0.6486, 0.7672], ["P", "2i", 0.3882, 0.7612, 0.3037], ["O", "2i", 0.1336, 0.8221, 0.6577], ["O", "2i", 0.1351, 0.2866, 0.086], ["O", "2i", 0.1862, 0.8986, 0.3126], ["O", "2i", 0.206, 0.5289, 0.3372], ["O", "2i", 0.2668, 0.5633, 0.8202], ["O", "2i", 0.3765, 0.203, 0.5635], ["O", "2i", 0.4865, 0.7603, 0.1292]]}}, "notes_on_the_results": {"notes": ["DFT reaches this structure both by itself and after a learned potential has taken the relaxation's first steps. No distortion of lower symmetry was looked for, except any that an order of spins or orbitals brings, so the crystal may be unstable against one.", "Through its 6 O, each Ru shares corners with 6 P. Through its 4 O, each P shares corners with 3 Ru and 1 P (P–O–P 132°). That count leaves out Cu.", "Its Fermi level lies about 0.8 eV below a gap of about 0.8 eV, with 3 holes between them for every 21 atoms."]}, "run_times": {"relaxation_and_ground_state": ["The learned potential PET-MAD, first guess at the structure, which DFT may not use (21 atoms): 12 s on 4 vCPUs (Intel Xeon).", "r²SCAN single point, 32 runs: from 10 s (21 atoms, 120 k-points, light settings) to 5.8 min (42 atoms, 240 k-points, spin-polarised) on 16 vCPUs (AMD EPYC), summing to 29 min.", "r²SCAN relaxation, 8 runs (spin-polarised): from 29 s (21 atoms, 72 k-points, 7 steps) to 7.8 min (42 atoms, 240 k-points, 2 steps) on 16 vCPUs (AMD EPYC), summing to 30 min.", "r²SCAN single point with band energies, 3 runs (21 atoms, 480 k-points, spin-polarised): from 65 s (bands at 30 k-points) to 98 s (bands at 466 k-points) on 16 vCPUs (AMD EPYC), summing to 3.9 min.", "Together these used 17 vCPU-hours."]}}